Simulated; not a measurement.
{"formula": "C6H10O2S", "space_group": "Pnma", "property": "refractive index and optical absorption", "method": {"name": "r²SCAN+rVV10 by independent particles, moved to HSE06's gap, without excitons, local fields, phonons or spin–orbit coupling", "program": "dft", "known_error": "In our tests on three crystals of molecules or rare-gas atoms the refractive index was 6 to 9% too high, partly because their relaxed cells are denser than the measured ones."}, "notes": ["The onsets rest on HSE06's gap, which is too narrow in such crystals, and leave out excitons, which lower a real edge and so take back much of that error, or reverse it. In our two tests, that gap lay 0.3 and 0.4 eV above the measured edge of absorption.", "The remaining notes are on the crystal's structure and ground state.", "In a crystal of molecules, the gap in r²SCAN+rVV10 was typically 35 to 45% narrower than by G₀W₀ in our tests."], "structure": {"cell": {"a": 12.214, "b": 7.423, "c": 7.373}, "sites": [["C", "4c", 0.0641, 0.25, 0.0954], ["C", "4c", 0.0984, 0.25, 0.2935], ["C", "4c", 0.3576, 0.25, 0.9142], ["C", "4c", 0.4035, 0.25, 0.6157], ["C", "4c", 0.4396, 0.25, 0.4246], ["C", "4c", 0.4511, 0.25, 0.7798], ["H", "4c", 0.0376, 0.25, 0.6877], ["H", "4c", 0.1873, 0.25, 0.3072], ["H", "8d", 0.0668, 0.1311, 0.3637], ["H", "8d", 0.0982, 0.1319, 0.0267], ["H", "8d", 0.0957, 0.6325, 0.8555], ["H", "8d", 0.1528, 0.6286, 0.496], ["O", "8d", 0.2102, 0.0839, 0.6897], ["S", "4c", 0.2709, 0.25, 0.7148]], "relaxed_in": "r²SCAN+rVV10", "starting_structure": "a measured one from the Crystallography Open Database"}, "values": {"refractive_index_at_long_wavelengths": 1.66, "electronic_permittivity": 2.74, "refractive_index_at_589_nm": 1.67, "refractive_index_at_589_nm_by_polarisation": {"along a": 1.69, "along b": 1.62, "along c": 1.71}, "birefringence_at_long_wavelengths": 0.081, "birefringence_at_589_nm": 0.092, "abbe_number": 48, "onset_of_direct_absorption_at_1_per_μm_eV": 5.99, "onset_above_band_gap_eV": 0.13, "onset_of_direct_absorption_at_10_per_μm_eV": 6.06, "direct_absorption_at_589_nm_per_μm": 0, "efficiency_of_an_ideal_solar_cell_0.5_μm_thick_by_direct_absorption_percent": 0.0}, "ground_state": {"method": "r²SCAN+rVV10", "program": "dft", "energy_above_hull_meV_per_atom": 211, "magnetic_order": "none"}, "notes_on_the_results": {"notes": ["Every transition is moved up by 1.04 eV, which makes the least direct gap 5.88 eV, as in HSE06. The band gap in HSE06 is 5.85 eV, and without phonons nothing is absorbed between the two.", "The transition across r²SCAN+rVV10's least direct gap, at Γ, is forbidden or nearly so: its Kane energy 2|p|²/m is under 0.01 eV. The first transition at that point whose mean Kane energy is 1 eV or more lies 0.59 eV higher.", "Some polarisation reaches 1 per μm at 5.98 eV, and at 6.36 eV all of them do, a spread of 0.38 eV. By axis, it is first reached at 5.98 eV along a, 6.36 eV along b and 6.16 eV along c.", "Up to 13 eV, the mean ε₂, smoothed by 0.1 eV, has peaks of 3.4 at 6.4 eV, 3.3 at 9.3 eV and 2.8 at 10.6 eV.", "The remaining notes are on the crystal's structure and ground state.", "Its volume ends 9% smaller than in the measured structure from which it began. The calculation leaves out thermal and zero-point expansion."]}, "run_times": {"this_property": ["HSE06 single point with band energies (76 atoms, 8 k-points, bands at 5 k-points): 21 s on 16 vCPUs (AMD EPYC).", "r²SCAN+rVV10 single point with independent-particle optics (76 atoms, 36 k-points, 18-point k-mesh for the optics, 275 bands, k·p interpolation between the k-points): 37 s on 16 vCPUs (AMD EPYC).", "r²SCAN+rVV10 single point with independent-particle optics (76 atoms, 36 k-points, 1 k-point for the optics, 118 empty bands): 48 s on 16 vCPUs (Intel Xeon).", "Together these used 28 vCPU-minutes."]}}